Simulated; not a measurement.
{"formula": "CaNi2RuO6", "space_group": "R3", "property": "magnetic ordering temperature, exchange couplings and magnons", "method": {"name": "r²SCAN linear response, with a classical Monte Carlo", "program": "The DFT code and UppASD 6.0.2"}, "notes": ["These values belong to the calculated collinear order, which may well not be the real one, and another order would have others.", "The spins are turned slightly, with all the electrons free to relax, and the energy is mapped on E = −Σ J e·e over pairs of unit vectors, so a positive J favours parallel spins.", "The response leaves out the U with which the crystal was relaxed.", "The model leaves out anisotropy, which can hold a collinear order against a small gain.", "The Curie–Weiss temperature is much rougher than an ordering temperature, and can have the wrong sign where couplings compete.", "A coupling's neighbours are the number of such pairs that an atom of its first site has, on average.", "An element's sites are numbered as they come in the structure.", "The remaining notes are on the crystal's structure and ground state.", "r²SCAN+U can choose the wrong magnetic order, or give one to a crystal that really has none."], "caution": "Some of these results are doubtful; see the notes after them.", "values": {"neel_temperature_K": null, "mean_field_temperature_K": null, "curie_weiss_temperature_K": -241, "model_keeps_the_order": false, "magnon_bandwidth_meV": null, "mean_spins_with_what_they_induce_μB": {"Ni1": 1.1, "Ni2": 1.7, "Ru": 2.71}, "chief_couplings": [{"pair": "Ni2–Ru", "distance_Å": 2.83, "neighbours": 1, "spins": "opposed", "J_meV": -7.6}, {"pair": "Ni2–Ru", "distance_Å": 3.53, "neighbours": 3, "spins": "67% opposed", "J_meV": {"from": -30.2, "to": -22.4}}, {"pair": "Ni2–Ru", "distance_Å": 5.89, "neighbours": 6, "spins": "33% opposed", "J_meV": {"from": -1.0, "to": 2.5}}, {"pair": "Ni2–Ru", "distance_Å": 6.25, "neighbours": 1, "spins": "parallel", "J_meV": -2.9}, {"pair": "Ni2–Ru", "distance_Å": 6.25, "neighbours": 1, "spins": "parallel", "J_meV": 1.2}, {"pair": "Ni2–Ru", "distance_Å": 6.25, "neighbours": 1, "spins": "parallel", "J_meV": 0.3}, {"pair": "Ni1–Ru", "distance_Å": 2.99, "neighbours": 1, "spins": "parallel", "J_meV": 21.7}, {"pair": "Ni1–Ru", "distance_Å": 2.99, "neighbours": 1, "spins": "opposed", "J_meV": -13.7}, {"pair": "Ni1–Ru", "distance_Å": 2.99, "neighbours": 1, "spins": "parallel", "J_meV": 0.4}, {"pair": "Ni1–Ni2", "distance_Å": 3.68, "neighbours": 1, "spins": "parallel", "J_meV": 6.7}, {"pair": "Ni1–Ni2", "distance_Å": 3.68, "neighbours": 1, "spins": "parallel", "J_meV": -4.5}, {"pair": "Ni1–Ni2", "distance_Å": 3.68, "neighbours": 1, "spins": "opposed", "J_meV": 3.9}, {"pair": "Ni1–Ni2", "distance_Å": 3.93, "neighbours": 1, "spins": "parallel", "J_meV": 18.7}, {"pair": "Ni1–Ni2", "distance_Å": 3.93, "neighbours": 1, "spins": "opposed", "J_meV": -17.5}, {"pair": "Ni1–Ni2", "distance_Å": 3.93, "neighbours": 1, "spins": "opposed", "J_meV": -0.2}]}, "structure": {"cell": {"a": 5.164, "c": 14.145}, "sites": [["Ca", "3a", 0, 0, 0], ["Ni", "3a", 0, 0, 0.2073], ["Ni", "3a", 0, 0, 0.7217], ["Ru", "3a", 0, 0, 0.5218], ["O", "9b", 0.0046, 0.3258, 0.124], ["O", "9b", 0.0808, 0.7261, 0.2784]], "relaxed_in": "r²SCAN+U (U = 2.4 eV on Ni)", "starting_structure": "a calculated one from the Alexandria database"}, "ground_state": {"method": "r²SCAN+U", "program": "dft", "energy_above_hull_meV_per_atom": 77, "magnetic_order": "antiferromagnetic", "kind_of_order_is_decided_in_this_method": false}, "notes_on_the_results": {"notes": ["In this calculation it is an insulator. The moments on O1 (0.28 μB) and O2 (0.14 μB) count as induced, and not as spins. Induced moments are by Hirshfeld's partitioning.", "All of one atom's couplings add up to: Ni1 +74.5, Ni2 +74.9, Ru +73.1 meV. In such a sum each counts as positive where it favours this order. The model fades them out between 7 and 14 Å, and each sum is of the faded ones, though the chief couplings are given whole. Pairs that the crystal's symmetry relates have different couplings in this order, which no Heisenberg model on a rigid lattice would give. One cause may be that the order strains the cell, so that the pairs' lengths differ from those listed by up to 0.09 Å. The couplings are therefore averaged, and then add up to: Ni1 +9.19, Ni2 +37.5, Ru +39.0 meV. In the model, parallel spins lie 39 meV per spin above this order, with the structure held.", "Cooled in UppASD, the model ends in another collinear order, 16 meV per spin below this order. That gain is 53.0% of the cooled state's energy. In that state the Ni2–Ru pairs at 3.53 Å that are parallel in this order have a mean cosine of −1.00, and the Ni1–Ni2 pairs at 3.68 Å that are parallel in this order have a mean cosine of −1.00. That is for the averaged couplings. With those that were calculated, a small turn lowers this order's energy markedly, so a canted state or another order may lie lower.", "In a classical Monte Carlo (UppASD) the cooled state orders at 130 K, against 332 K in mean field. Since that state isn't the collinear order that was calculated, neither of its temperatures is given as a value. Couplings from small turns may not hold so far from the calculated order, so they suggest only that turning some spins would lower it. In one direction its order has next to no stiffness, since its layers or chains are hardly coupled or since couplings cancel, and a lone layer or chain of such spins never quite orders. So the Monte Carlo's figure is only an estimate: the temperature at which the order spreads across the finite sample that was simulated, or across one of its layers. Whether and where the real crystal orders would depend on its anisotropy and on quantum fluctuations, which are left out.", "The response is on a k-mesh of 144 points, with a smearing of 0.05 eV.", "With the same couplings, quantum spins that all had one S would have mean-field and Curie–Weiss temperatures (S + 1)/S times as large as these classical ones. But the model's moments differ in size, and if the real spins do too, no such factor holds.", "For Cr, Mn, Fe and Ni, r²SCAN's couplings are usually too strong (judging by Alaei et al., arXiv:2504.15764). Classical spins order too low, which partly hides that in the temperature.", "The remaining notes are on the crystal's structure and ground state.", "The magnetic order is in doubt, since the runs that ranked the orders may have filled the orbitals differently.", "In its magnetic order, a distortion strains the crystal by up to 1.7% and shifts atoms by up to 0.08 Å, which is averaged out in the structure that is given.", "The crystal has moments on Ru, which has no U, and in our tests on such compounds the gap in r²SCAN+U was typically a third of HSE06's.", "The ground state leaves out spin–orbit coupling, which is strong on Ru, and can change or remove the moments, and with them the order and any gap."]}, "run_times": {"this_property": ["r²SCAN single point (20 atoms, 75 k-points, spin-polarised, light settings): 39 s on 16 vCPUs (Intel Xeon).", "r²SCAN single point with exchange couplings (20 atoms, 144 k-points, spin-polarised): 61 min on 16 vCPUs (Intel Xeon).", "UppASD, classical Heisenberg Monte Carlo temperature scan with the model's ground state (6 spins and 940 couplings per cell, supercells of some thousands of spins): 14 min on 2 vCPUs (AMD EPYC).", "Together these used 17 vCPU-hours."]}}